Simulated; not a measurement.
{"formula": "SrTiO3", "space_group": "Pm-3m", "property": "a dopant's or impurity's charge states, levels and formation energy", "of": {"defect": "B on Ti's site"}, "series": ["Guests on Ti's site in SrTiO3 (Pm-3m)", "B on Ti's site in different crystals"], "results": {"r²SCAN": {"method": {"name": "r²SCAN supercell at one k-point, searched from several starting structures in PBEsol, corrected for its size, and set against HSE06's band edges, with the energies of the states that are stable or nearly so from a larger supercell of 130 atoms", "program": "VASP 6.6.1 for the supercells and the alignment of the band edges, and our DFT code for the host's permittivities, gap in HSE06 and competing phases, with our own scripts for the search, the relaxations and the size correction", "known_error": "As it's run here, 23 levels of single acceptors were 0.20 eV from measured ones on average, or 48% of their mean depth, and mostly too deep. It gave no value for 1 more, which may be the harder ones. The tests of the method as it's run here weren't blind: the calculation, and our rules for which values count, were refined after results on those cases had been seen, though nothing was fitted to them. With earlier builds and no larger supercell, a blind test missed our pass mark on 15 acceptors, whose depths were 0.20 eV from measured ones on average (75% of the mean depth), and mostly too large. Formation energies were checked only for 8 interstitial 3d metals in Si, and were 0.43 eV (16%) from measured ones on average, and mostly too low.", "formation_energies": "They are VASP's, all lowered by 0.02 eV, which is our DFT code's difference from it on single points at a charge of −1, each with its own elements. That is because VASP's PAW files here are lighter."}, "values": {"host_band_gap_in_HSE06_eV": 3.33, "stable_charges": [3, -1], "transition_levels": [{"charges": "+3/-1", "above_valence_band_eV": 0.95, "below_conduction_band_eV": 2.38}], "formation_energy_with_fermi_level_at_valence_band_top_eV": {"+3": -0.2, "+2": 0.91, "+1": 2.02, "-1": 3.6}, "formation_energy_with_fermi_level_in_mid_gap_eV": 1.93, "growth_for_these_energies": {"favours_the_defect": "most", "chemical_potentials_from_elements_at_0_K_eV": {"B": -5.13, "Ti": -8.26}, "in_equilibrium_with": ["O₂ gas at 1000 K and 1 bar", "solid SrB₂O₄ from the Materials Project", "solid Sr₃(BO₃)₂ from the Materials Project"]}, "further_charges_may_be_stable": true}, "bader_charges": {"method": "Bader's partition of r²SCAN's density in our DFT code, on VASP's structures and spins, in units of e. They are usually much smaller than formal charges.", "by_the_cell's_charge": {"+3": {"guest": 2.41, "atom_that_it_replaces": 2.34, "nearest_neighbours": [{"element": "O", "count": 3, "mean_charge": -1.53, "in_the_perfect_crystal": -1.32}]}, "−1": {"guest": 2.4, "atom_that_it_replaces": 2.34, "nearest_neighbours": [{"element": "O", "count": 3, "mean_charge": -1.58, "in_the_perfect_crystal": -1.32}]}}}, "second_code": {"method": "Our DFT code repeated the stable states in r²SCAN as single points on VASP's structures and spins, with its own PAW files and its own energies of the elements. It then searched each for a lower electronic state, with the spin free and the atoms held. The structures, the band edges, any change in a larger supercell and any hydrogen-like estimate are taken from the first calculation, so those aren't checked.", "levels_above_valence_band": {"(+3/−1)": {"VASP_eV": 0.95, "dft_eV": 0.95, "difference_as_percent_of_the_gap": 0.1}}, "formation_energy_from_the_elements_in_mid_gap": {"VASP_eV": 5.09, "dft_eV": 5.07, "difference_as_percent": -0.4}, "search_by_charge": {"+3": "It found no state more than 0.05 eV lower.", "−1": "It found no state more than 0.05 eV lower."}}}, "HSE06": {"method": {"name": "HSE06 supercell at one k-point, with the atoms relaxed from where r²SCAN left them after a search in PBEsol, and corrected for its size, with r²SCAN's changes of energy in a larger supercell of 130 atoms", "program": "Our DFT code, after the semilocal runs in VASP 6.6.1, with our own scripts for the search, the relaxations and the size correction", "known_error": "As it's run here, 22 levels of single acceptors were 0.12 eV from measured ones on average, or 29% of their mean depth. It gave no value for 2 more, which may be the harder ones. The tests of the method as it's run here weren't blind: the calculation, and our rules for which values count, were refined after results on those cases had been seen, though nothing was fitted to them."}, "values": {"host_band_gap_eV": 3.33, "stable_charges": [3, -1], "transition_levels": [{"charges": "+3/-1", "above_valence_band_eV": 1.01, "below_conduction_band_eV": 2.32}], "further_charges_may_be_stable": true}}, "DD-RSH-CAM": {"method": {"name": "DD-RSH-CAM supercell at one k-point, with the atoms relaxed from where r²SCAN left them after a search in PBEsol, and corrected for its size, with r²SCAN's changes of energy in a larger supercell of 130 atoms", "program": "Our DFT code, after the semilocal runs in VASP 6.6.1, with our own scripts for the search, the relaxations and the size correction", "known_error": "As it's run here, 20 levels of single acceptors were 0.53 eV from measured ones on average, or 122% of their mean depth, and mostly too deep. We count that as a miss. It gave no value for 4 more, which may be the harder ones. The tests of the method as it's run here weren't blind: the calculation, and our rules for which values count, were refined after results on those cases had been seen, though nothing was fitted to them."}, "values": {"host_band_gap_eV": 4.27, "stable_charges": [3, -1], "transition_levels": [{"charges": "+3/-1", "above_valence_band_eV": 1.52, "below_conduction_band_eV": 2.75}], "further_charges_may_be_stable": true}}}, "formation_energy_from_the_elements_in_mid_gap": {"about": "The guest comes from its element at 0 K, and any atom that it replaces returns to its own, so no compound limits their chemical potentials. The Fermi level is in the middle of HSE06's gap, and each method has its own lowest charge there. The elements have r²SCAN's structures and magnetic orders in each method, but for weak moments and moves worth under 0.05 eV, and any change that r²SCAN found in a larger supercell is added in each. Unless it's noted otherwise, the r²SCAN and rev-vdW-DF2 values are VASP's, shifted by our DFT code's difference from it on single points in r²SCAN. The HSE06 value comes from the same code and supercells as its levels, with no dispersion forces. The rev-vdW-DF2 value comes from single points in VASP on r²SCAN's structures and spins, at each charge within 0.5 eV of the lowest in r²SCAN. HSE06's and rev-vdW-DF2's formation energies haven't been checked against measurements. HSE06's value rests on elemental Ti, and a hybrid is poorly suited to a metal with partly filled d bands.", "r²SCAN": {"program": "VASP, shifted towards our DFT code", "charge": -1, "energy_eV": 5.07}, "HSE06": {"program": "our DFT code", "charge": -1, "energy_eV": 4.84, "by_charge_with_fermi_level_at_valence_band_top_eV": {"+3": 2.48, "−1": 6.51}}, "rev-vdW-DF2": {"program": "VASP, shifted towards our DFT code", "charge": -1, "energy_eV": 4.72}, "agreement": {"on_the_sign": "they agree", "spread_eV": 0.35, "spread_as_percent_of_the_mean_size": 7}}, "explaining_quantities": {"about": "These are for the first supercell, and the charges that came out stable, except those whose energy is only an estimate. Each functional relaxes from the last one's structure, and stops once it's predicted to gain under 8 meV more (16 in r²SCAN, after its first step), so distances may be a few hundredths of an Å off its own minimum, or still the last one's. One k-point can split bonds that should be equal, by as much as 6% for a soft centre in a narrow gap, and so a splitting of that size doesn't show a real distortion. A guest's move off its site may be false too. Orbitals are Kohn–Sham ones at the supercell's one k-point, which misses the band edges, and count from that functional's own valence-band top with no correction for the cell's charge, so they aren't transition levels. The nearest atoms needn't all be bonded.", "host_band_edges_on_r²SCAN's_structure_with_the_mean_potentials_aligned": {"r²SCAN": {"valence_band_top_eV": 0.0, "conduction_band_bottom_eV": 2.24}, "HSE06": {"valence_band_top_eV": -0.7, "conduction_band_bottom_eV": 2.63}}, "r²SCAN": {"moments_and_shares": "within VASP's atomic spheres", "nearest_atoms_of_the_replaced_atom_Å": {"O": [1.95, 1.95, 1.95, 1.95, 1.95, 1.95]}, "by_charge": {"+3": {"nearest_atoms_Å": {"O": [1.43, 1.43, 1.44, 1.78, 2.51, 2.52]}, "guest_off_its_site_Å": 0.91, "largest_move_of_a_host_atom_Å": 1.7, "the_cell's_moment_μB": 0, "highest_filled_orbital": {"eV": -0.17, "percent_on_the_guest": 0}, "lowest_empty_orbital": {"eV": 2.67, "percent_on_the_guest": 0}}, "-1": {"nearest_atoms_Å": {"O": [1.39, 1.4, 1.4, 2.79, 2.82], "Sr": [2.64]}, "guest_off_its_site_Å": 1.0, "largest_move_of_a_host_atom_Å": 0.29, "the_cell's_moment_μB": 0, "highest_filled_orbital": {"eV": -0.25, "percent_on_the_guest": 0}, "lowest_empty_orbital": {"eV": 2.83, "percent_on_the_guest": 0}}}}, "HSE06": {"moments_and_shares": "Hirshfeld's and Voronoi's, in our DFT code", "nearest_atoms_of_the_replaced_atom_Å": {"O": [1.95, 1.95, 1.95, 1.95, 1.95, 1.95]}, "by_charge": {"+3": {"nearest_atoms_Å": {"O": [1.44, 1.8, 2.52, 2.53]}, "guest_off_its_site_Å": 0.93, "largest_move_of_a_host_atom_Å": 1.73, "the_cell's_moment_μB": 0, "highest_filled_orbital": {"eV": -0.15, "percent_on_the_guest": 0}, "lowest_empty_orbital": {"eV": 3.9, "percent_on_the_guest": 0}}, "-1": {"nearest_atoms_Å": {"O": [1.38, 1.39, 1.39, 2.84, 2.85], "Sr": [2.63]}, "guest_off_its_site_Å": 1.03, "largest_move_of_a_host_atom_Å": 0.3, "the_cell's_moment_μB": 0, "highest_filled_orbital": {"eV": -0.29, "percent_on_the_guest": 0}, "lowest_empty_orbital": {"eV": 4.04, "percent_on_the_guest": 0}}}}, "DD-RSH-CAM": {"moments_and_shares": "Hirshfeld's and Voronoi's, in our DFT code", "nearest_atoms_of_the_replaced_atom_Å": {"O": [1.95, 1.95, 1.95, 1.95, 1.95, 1.95]}, "by_charge": {"+3": {"nearest_atoms_Å": {"O": [1.41, 1.43, 1.8, 2.52, 2.53]}, "guest_off_its_site_Å": 0.95, "largest_move_of_a_host_atom_Å": 1.75, "the_cell's_moment_μB": 0, "highest_filled_orbital": {"eV": -0.14, "percent_on_the_guest": 0}, "lowest_empty_orbital": {"eV": 4.84, "percent_on_the_guest": 0}}, "-1": {"nearest_atoms_Å": {"O": [1.38, 1.38, 1.38, 2.88, 2.9], "Sr": [2.61]}, "guest_off_its_site_Å": 1.05, "largest_move_of_a_host_atom_Å": 0.3, "the_cell's_moment_μB": 0, "highest_filled_orbital": {"eV": -0.27, "percent_on_the_guest": 0}, "lowest_empty_orbital": {"eV": 5.0, "percent_on_the_guest": 0}}}}}, "structure": {"host": {"relaxed_in": "r²SCAN", "relaxed_by": "our DFT code", "cell": {"a": 3.907}, "sites": [["Sr", "1a", 0, 0, 0], ["Ti", "1b", 0.5, 0.5, 0.5], ["O", "3c", 0, 0.5, 0.5]], "starting_structure": "a measured one from the Crystallography Open Database"}, "defect_in_r²SCAN": {"supercell_vectors_Å": [[3.907, 7.813, 3.907], [3.907, 3.907, -7.813], [-3.907, 7.813, -3.907]], "the_16_nearest_atoms_from_the_guest_by_charge_Å": {"+3": [["O", -0.41, -0.47, 1.28], ["O", 1.24, -0.51, -0.5], ["O", -0.3, 1.38, -0.31], ["O", -1.14, -0.87, -1.04], ["O", -2.42, -0.33, -0.58], ["O", -0.81, -0.35, -2.37], ["Sr", 1.49, 1.6, 1.54], ["Sr", 1.41, -2.42, 1.44], ["Sr", 1.34, 1.46, -2.47], ["Sr", -2.5, 1.47, 1.39], ["Ti", 3.34, -0.47, -0.53], ["Ti", -0.56, -0.46, 3.37], ["Ti", -0.59, 3.38, -0.57], ["O", 3.29, -0.39, 1.42], ["O", 3.26, 1.53, -0.52], ["O", -0.54, 1.54, 3.31]], "-1": [["O", -1.25, 0.41, -0.46], ["O", 0.57, -1.15, -0.54], ["O", 0.43, 0.44, 1.25], ["Sr", -1.54, -1.48, 1.54], ["O", 0.59, 0.71, -2.63], ["O", 0.41, 2.75, -0.44], ["O", 2.66, 0.81, -0.56], ["Sr", -1.39, -1.29, -2.45], ["Sr", 2.46, -1.31, 1.37], ["Sr", -1.39, 2.52, 1.38], ["Ti", 0.5, -3.33, -0.49], ["O", -1.39, -3.11, -0.52], ["Ti", 0.5, 0.59, 3.41], ["O", 0.58, -3.17, 1.39], ["Ti", -3.43, 0.64, -0.49], ["Sr", 2.39, -1.19, -2.37]]}}}, "notes": {"on all the methods": ["The perfect crystal gains by a distortion that a defect or a carrier set off in another calculation, so it is probably unstable at 0 K. These numbers count from the undistorted form, and a state whose cell has taken up that distortion comes out too low.", "Charges from +3 to −1 were calculated, in a supercell of 60 atoms whose images lie 9.6 Å apart. There, at one mean-value k-point, away from Γ, VASP relaxed 65 defect structures with PBEsol, and then, with r²SCAN, the best at each charge that the defect held. A relaxation stops, often at its first step in the second functional, once it is predicted to gain under 4 meV more in the first or 8 meV in the second (16 after its first step), and that gain is counted. One that runs out of steps may have up to 50 meV left. The size correction (after Kumagai and Oba) uses a static permittivity taken as over 200. In our DFT code's perturbation theory with r²SCAN a polar vibration is imaginary, at 91i cm⁻¹, so the crystal has no static permittivity of its own, and that vibration is taken as real and very soft. Of the structures in PBEsol, 48 began from random distortions, at charges of +3, +2, +1 and −1, and 22 of these came to no usable end. Where PBEsol left other forms near the best there, the lowest few were relaxed in r²SCAN too. Last, one in PBEsol began from the best structure of a nearby charge. That stage found no clearly lower state that is counted. Since the first supercell's size can decide between close structures, one more of them, at a charge of −1, was relaxed in r²SCAN in a larger one too. No clearly lower state came of that.", "The search didn't go past a charge of +3, at which two O are bonded to each other. Such a state can often take a further hole, so a higher charge may be stable.", "This B has no valence electron left to give once the defect's charge is −1, so at +3 the further holes are on the host's atoms.", "Only the nearest neighbours are listed, so longer bonds may be left out.", "Every value leaves out spin–orbit coupling, which in r²SCAN narrows the host's gap by 0.02 eV (1%).", "The host was relaxed with its symmetry kept. On a coarser k-mesh that both codes took, VASP's gap with the supercell's PAW files differs from our DFT code's in HSE06 by −0.077 eV (−2.3%), and in DD-RSH-CAM by −0.089 eV (−2.1%). The conduction-band bottom is set by our DFT code's gap, so depths below it from VASP's cells would change by as much against VASP's own.", "DD-RSH-CAM's share of exact exchange comes from the electronic permittivity in r²SCAN, and wasn't made self-consistent. Fitted to the screening in the random-phase approximation on r²SCAN's bands, its inverse range is 1.43 Å⁻¹.", "The search can still miss a lower structure. In 91 settled defects of a random sample, twelve further random starting structures at each charge that they held lowered the least energy at some Fermi level by over 0.1 eV in 11, in r²SCAN's first supercell. The median of those falls was 0.4 eV (17% of the gap), and the largest 1.9 eV. Counting unstable charges too, 27 of 424 states fell by over 0.1 eV. This record's values include no such further random structures.", "To scale any error here, 0.1 eV is 3% of this crystal's gap in HSE06. The tests and other runs of ours that the methods' notes cite mostly used earlier builds of the programs."], "on r²SCAN": ["Aligned by the mean electrostatic potential, HSE06's valence-band top lies 0.70 eV below r²SCAN's, and its conduction-band bottom 0.39 eV above r²SCAN's, whose gap is 2.24 eV with the supercell's settings. Unless it is said below, a deep level stays put while those edges move, so its depth changes by that edge's shift.", "With r²SCAN, VASP also relaxed the states that are stable or nearly so in a larger supercell, of 130 atoms whose images lie 12.4 Å apart, and corrected them likewise. That changed their energies by +0.16 eV at +3, +0.08 eV at +2, −0.01 eV at +1, −0.06 eV at 0 with the hole trapped and −0.12 eV at −1. The results include those changes, while the structures are the first cell's. Any other charge takes the change of the nearest one that was repeated without a trapped carrier. Counting from the valence-band top, the first cell alone gave (+3/−1) at 1.02 eV. A still larger cell might move the formation energy by up to as much again, either way.", "The level (+3/−1) takes more than one electron at once (negative U), and there the charge +2 lies 0.15 eV higher, +1 lies 0.32 eV higher and 0 lies 0.53 eV higher with its hole self-trapped (and its self-interaction taken out).", "At a charge of −1, it has 3 O at 1.40 Å, where Ti had 6 O at 1.95 Å (of which 3 O are now 2.79 to 2.83 Å away), and lies 1.0 Å off the site. At a charge of +3, it has 4 O at 1.43 to 1.78 Å, where Ti had 6 O at 1.95 Å (of which 2 O are now 2.52 Å away), and lies 0.9 Å off the site, and one O atom has moved 1.7 Å towards the defect's site, and two O have formed a bond of 1.46 Å.", "At a charge of +1 it or the atoms near it can rearrange, but the best such structure that was found misses being stable by 0.32 eV where it comes nearest: it has 4 O at 1.45 to 1.57 Å, where Ti had 6 O at 1.95 Å (of which 2 O are now 2.38 to 2.73 Å away), and lies 0.7 Å off the site, and one O atom has moved 1.5 Å towards the defect's site, and two O have formed a bond of 1.47 Å.", "These further numbers aren't settled. The distortion that traps the hole costs 1.26 eV, so that its light would peak at 1.64 eV.", "With the Fermi level at the valence-band top, the formation energy is 3.18 eV at a charge of 0. By these runs that charge is never stable.", "O₂ is taken as no richer than at 1000 K and 1 bar, and all else is at 0 K. With the Fermi level less than 0.07 eV above the valence-band top its energy is below zero, so it would form until it had pushed the Fermi level back.", "In such a compound of Ti, HSE06's gap may be too wide as well as too narrow, and the levels' depths err with it. The edges' error also passes into the formation energies of charged states, and of those with a shallow or localised carrier.", "At a charge of +3, some of the holes are in a bond between the host's own O atoms. In r²SCAN the lowest such bond that we found in the perfect crystal, calculated likewise, has its own level (+2/0) 0.34 eV above the valence-band top. To move two of the defect's holes into one far away would cost 1.54 eV at +3. The perfect crystal wasn't tried with several such bonds, which may attract each other, so a level at which a second one forms may still be the host's.", "The chemical potentials rest on energies at 0 K in r²SCAN, by our DFT code, of the elements, the host and any competing phases, each relaxed within its symmetry and searched for lower magnetic states in small cells. Those phases were picked from lists of known and predicted crystals by earlier calculations and learned potentials' estimates, so one may have been missed. Unmeasured cells that seem to be only the host with a little of the guest weren't counted.", "Between the charges +3 and −1 this B's Bader charge changes by only 0.01 e, so the carriers that make that difference probably lie mostly on the host's atoms."], "on HSE06": ["Our DFT code then relaxed the perfect cell and five of the defect's structures in HSE06, on the same lattice. The perfect cell's atoms hardly moved. The valence-band top is the perfect cell's highest level, moved by HSE06's step from its k-point to the true top, and the gap of 3.3 eV is HSE06's by our DFT code.", "At each structure's end our DFT code searched for a lower electronic state, with the net spin free. The atoms were held in that search, so it can miss a state that is lower only once they have moved. For the states that count it found none more than 0.03 eV lower.", "With r²SCAN, VASP also relaxed the states that are stable or nearly so in a larger supercell, of 130 atoms whose images lie 12.4 Å apart, and corrected them likewise. That changed their energies by +0.16 eV at +3, +0.08 eV at +2, −0.01 eV at +1, −0.06 eV at 0 and −0.12 eV at −1. HSE06 wasn't run in that cell, and its energies at those charges are given the same changes. Any other charge takes the change of the nearest one that was repeated without a trapped carrier. Where its own hole is spread and not trapped, that state takes the change of the one without it.", "As the Fermi level rises through the gap, the defect's charge goes from +3 to −1. (+3/−1) lies 1.01 eV above the valence-band top and 2.32 eV below the conduction-band bottom. It takes more than one electron at once (negative U), and there the charge +2 lies 0.28 eV higher, +1 lies 0.35 eV higher and 0 lies 0.64 eV higher.", "Counting from the valence-band top, the study from r²SCAN's energies, in the same gap, has (+3/−1) at 0.95 eV.", "At a charge of −1, it has 3 O at 1.39 Å, where Ti had 6 O at 1.95 Å (of which 3 O are now 2.84 to 2.87 Å away), and lies 1.0 Å off the site.", "At a charge of +1 it can rearrange, but the best such structure that was found misses being stable by 0.35 eV where it comes nearest: it has 4 O at 1.45 to 1.56 Å, where Ti had 6 O at 1.95 Å (of which 2 O are now 2.37 to 2.77 Å away), and lies 0.7 Å off the site, and one O atom has moved 1.5 Å towards the defect's site, and two O have formed a bond of 1.44 Å.", "The defect's own relaxation in HSE06 gained 0.12 eV at +3, 0.19 eV at +2, 0.09 eV at +1, 0.11 eV at 0 and 0.10 eV at −1.", "In such a compound of Ti, HSE06's gap may be too wide as well as too narrow, and the levels' depths err with it.", "At a charge of +3, some of the holes are in a bond between the host's own O atoms. In HSE06 the lowest such bond that we found in the perfect crystal, calculated likewise, has its own level (+2/0) 0.53 eV above the valence-band top. To move two of the defect's holes into one far away would cost 1.30 eV at +3. The perfect crystal wasn't tried with several such bonds, which may attract each other, so a level at which a second one forms may still be the host's."], "on DD-RSH-CAM": ["Our DFT code then relaxed the perfect cell and five of the defect's structures in DD-RSH-CAM, on the same lattice. The perfect cell's atoms hardly moved. The valence-band top is the perfect cell's highest level, moved by DD-RSH-CAM's step from its k-point to the true top, and the gap of 4.3 eV is DD-RSH-CAM's by our DFT code. DD-RSH-CAM's share of exact exchange falls from 100% at short range to 18% at long range, which is the inverse of the crystal's electronic permittivity, and is half way between at 0.3 Å. Where a band edge is made of d levels whose shell isn't full, DD-RSH-CAM's gap can be far too wide: by 1 to 3 eV in the monoxides from MnO to NiO (Liu et al., 2020, J. Phys.: Condens. Matter 32, 015502). In our tests it is 0.7 eV too wide in TiO₂, whose shell is empty, and in LiCoO₂, whose cobalt has no moment, it is 6.5 eV where HSE06 gives 4.2.", "At each structure's end our DFT code searched for a lower electronic state, with the net spin free. The atoms were held in that search, so it can miss a state that is lower only once they have moved. For the states that count it found none more than 0.03 eV lower.", "With r²SCAN, VASP also relaxed the states that are stable or nearly so in a larger supercell, of 130 atoms whose images lie 12.4 Å apart, and corrected them likewise. That changed their energies by +0.16 eV at +3, +0.08 eV at +2, −0.01 eV at +1, −0.06 eV at 0 and −0.12 eV at −1. DD-RSH-CAM wasn't run in that cell, and its energies at those charges are given the same changes. Any other charge takes the change of the nearest one that was repeated without a trapped carrier. Where its own hole is spread and not trapped, that state takes the change of the one without it.", "As the Fermi level rises through the gap, the defect's charge goes from +3 to −1. (+3/−1) lies 1.52 eV above the valence-band top and 2.75 eV below the conduction-band bottom. It takes more than one electron at once (negative U), and there the charge +2 lies 0.21 eV higher, +1 lies 0.39 eV higher and 0 lies 0.47 eV higher.", "Counting from the valence-band top, the study from r²SCAN's energies, in HSE06's gap of 3.3 eV, has (+3/−1) at 0.95 eV. That puts (+3/−1) 2.38 eV below HSE06's conduction-band bottom.", "At a charge of −1, it has 3 O at 1.38 Å, where Ti had 6 O at 1.95 Å (of which 3 O are now 2.88 to 2.92 Å away), and lies 1.0 Å off the site. At a charge of +3, it has 4 O at 1.41 to 1.80 Å, where Ti had 6 O at 1.95 Å (of which 2 O are now 2.53 Å away), and lies 0.9 Å off the site, and one O atom has moved 1.7 Å towards the defect's site, and two O have formed a bond of 1.40 Å.", "The defect's own relaxation in DD-RSH-CAM gained 0.21 eV at +3, 0.35 eV at +2, 0.18 eV at +1, 0.21 eV at 0 and 0.20 eV at −1.", "The following capture's numbers are only for information, and aren't settled, since one of its two states isn't counted as stable. At a charge of 0 the defect can capture an electron from the conduction-band bottom, which frees 3.22 eV. The atoms then move, by 3.0 amu^½ Å in mass-weighted distance, and give 1.76 eV to phonons, so the emission peaks at 1.45 eV. Of that relaxation, 0.39 eV is the correction for the cell's size, mostly for the ions' polarisation beyond it. The motion and its forces are only those within the cell. By the forces that set off that motion, the phonons' mean energy is 60 meV, and so the Huang–Rhys factor is 29. That makes the band 0.77 eV wide at half its height in the cold, and 0.85 eV at 300 K. The two states' parabolas cross 0.30 eV up, which is the classical barrier to capture without light. Any error in DD-RSH-CAM's gap passes into these energies. This capture is at the level (0/−1), 1.05 eV above the valence-band top and 3.22 eV below the conduction-band bottom. That isn't among the levels above, since the state at a charge of 0 misses being stable by 0.47 eV where it comes nearest. In that state, with one unpaired electron and 73% of the atoms' spin on one O, it has 3 O at 1.38 Å, where Ti had 6 O at 1.95 Å (of which 3 O are now 2.89 to 2.91 Å away), and lies 1.0 Å off the site.", "At a charge of +3, some of the holes are in a bond between the host's own O atoms. In DD-RSH-CAM the lowest such bond that we found in the perfect crystal, calculated likewise, has its own level (+2/0) 1.04 eV above the valence-band top. To move two of the defect's holes into one far away would cost 1.34 eV at +3. The perfect crystal wasn't tried with several such bonds, which may attract each other, so a level at which a second one forms may still be the host's."]}, "run_times": ["HSE06 single point, with a search for lower states, in our DFT code (60 atoms): 207 s on 8 vCPUs (AMD EPYC).", "HSE06 relaxation, with a search for lower states, in our DFT code, 6 runs (60 atoms): 86 to 1,168 s each on 8 vCPUs (AMD EPYC, Intel Xeon).", "HSE06 band edges of the host in our DFT code (5 atoms): 6 s on 16 vCPUs (AMD EPYC).", "DD-RSH-CAM single point, with a search for lower states, in our DFT code, 2 runs (60 atoms): 142 to 386 s each on 8 vCPUs (AMD EPYC, Intel Xeon).", "DD-RSH-CAM relaxation, with a search for lower states, in our DFT code, 6 runs (60 atoms): 120 to 2,413 s each on 8 vCPUs (AMD EPYC, Intel Xeon).", "DD-RSH-CAM band edges of the host in our DFT code (5 atoms): 7 s on 16 vCPUs (AMD EPYC).", "HSE06 single point of a reference in our DFT code, 2 runs (2 to 12 atoms): 20 to 37 s each on 8 vCPUs (AMD EPYC).", "r²SCAN single point, with a search for lower states, in our DFT code, 3 runs (60 atoms): 42 to 97 s each on 8 vCPUs (AMD EPYC, Intel Xeon).", "r²SCAN single point of a reference in our DFT code, 2 runs (2 to 12 atoms): 4 to 6 s each on 8 vCPUs (AMD EPYC)."]}